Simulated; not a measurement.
{"formula": "TlPaSiO5", "space_group": "C2/c", "property": "spin–orbit splittings at the band edges", "method": {"name": "r²SCAN with spin–orbit coupling", "program": "dft", "known_error": "In our tests on 11 semiconductors with no atom heavier than tellurium, r²SCAN's split-off energies were typically 5% under the measured ones (in Carrier and Wei, arXiv:cond-mat/0403409), while its gaps are usually too narrow, and its spin splittings have had only one test against measurement (Sakano et al., arXiv:1205.3005)."}, "notes": ["The bands, and so the gap, were made self-consistent with spin–orbit coupling, with no atom moved.", "The crystal has an inversion, which with time reversal keeps every level twofold, so no band's spins are split.", "Coordinates of k are in the reciprocal axes of the conventional cell.", "The remaining notes are on the crystal's structure and ground state.", "Few compounds of Pa have been made, so a missing competing phase is likelier than usual.", "Where empty 5f levels set the gap, that in r²SCAN can be far narrower than a hybrid functional's, and we haven't tested it against measurement.", "With spin–orbit coupling a gap in r²SCAN is usually too narrow, so it needn't be nearer the real one than the gap without."], "structure": {"cell": {"a": 7.346, "b": 9.674, "c": 8.064, "beta": 116.4}, "sites": [["Tl", "4e", 0, 0.3359, 0.25], ["Pa", "4a", 0, 0, 0], ["Si", "4e", 0, 0.6896, 0.25], ["O", "4e", 0, 0.0637, 0.25], ["O", "8f", 0.0736, 0.2099, 0.6258], ["O", "8f", 0.1889, 0.4112, 0.8821]], "relaxed_in": "r²SCAN", "starting_structure": "a calculated one from the Alexandria database"}, "values": {"r²SCAN_gap_without_the_coupling_eV": 2.76, "r²SCAN_gap_with_the_coupling_eV": 2.64, "valence_top_at": "Γ", "conduction_bottom_at": "zone-boundary point k = (0, 1, 0)", "valence_spin_splitting_meV": 0, "valence_spin_splitting_coefficient_α_eV_Å": 0, "conduction_spin_splitting_meV": 0, "conduction_spin_splitting_coefficient_α_eV_Å": 0}, "ground_state": {"method": "r²SCAN", "program": "dft", "energy_above_hull_meV_per_atom": 52, "magnetic_order": "none"}, "notes_on_the_results": {"notes": ["Without the coupling, neither edge is a threefold level that lies clear of the other bands, so no split-off energy is given."]}, "run_times": {"this_property": ["r²SCAN+SOC single point with band energies (16 atoms, 36 k-points, with a search for the band edges over many further k-points): 12 s on 16 vCPUs (Intel Xeon)."]}}